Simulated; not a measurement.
{"formula": "CaCu2O4", "space_group": "I4_1/a", "property": "point defect", "of": {"defect": "La on Ca's site"}, "method": {"name": "DD-RSH-CAM supercell at one k-point, with the atoms held where r²SCAN left them after a search in PBEsol, and corrected for its size", "program": "VASP 6.6.1, with our DFT code for the band gap and the permittivities, and pydefect 0.10.1 for the correction", "known_error": "Seventeen donors' levels were 0.19 eV from measured ones on average, but the six deeper than 0.1 eV were 0.4 off and the worst 1.7."}, "notes": ["Charges from +1 to −1 were calculated, in a supercell of 84 atoms whose images lie 10.2 Å apart. There, at one mean-value k-point, away from Γ, VASP relaxed ten defect structures with PBEsol, and then, with r²SCAN, the best at each charge that the defect held. A relaxation stops, often at its first step in the second functional, once it is predicted to gain under 4 meV more in the first or 8 meV in the second, and that gain is counted. One that runs out of steps may have up to 50 meV left. The size correction (after Kumagai and Oba) uses a static permittivity of 10.1 to 14.5 by axis.", "VASP then ran DD-RSH-CAM on two of the defect's structures and on the perfect cell, with the atoms held. Those are the states that were stable in r²SCAN or might become so, with any other spin that lay lowest in PBEsol but that neither of the two could hold, and the hybrid hasn't tested any other charge. The valence-band top is the perfect cell's highest level, moved by r²SCAN's step from its k-point to the true top, and the gap of 3.0 eV is DD-RSH-CAM's by our DFT code. DD-RSH-CAM's share of exact exchange falls from 100% at short range to 12% at long range, which is the inverse of the crystal's electronic permittivity, and is half way between at 0.3 Å. In our tests DD-RSH-CAM gives Cu₂O its measured gap, but makes those of CuCl, CuBr and CuI 0.5 to 0.8 eV too wide.", "Only the nearest neighbours are listed, so longer bonds may be left out.", "The remaining notes are on the crystal's structure and ground state.", "In our tests on oxides and fluorides of Cu or Ag that is beyond divalent, the gap in r²SCAN was typically 45 to 65% narrower than HSE06's, which may itself be too wide."], "caution": "Some of these results are doubtful; see the notes after them.", "values": {"host_band_gap_eV": 2.97, "stable_charges": null, "transition_levels": null}, "structure": {"origin_choice": 2, "cell": {"a": 5.706, "c": 9.391}, "sites": [["Ca", "4a", 0, 0.25, 0.125], ["Cu", "8d", 0, 0, 0.5], ["O", "16f", 0.1423, 0.0246, 0.3257]], "relaxed_in": "r²SCAN", "starting_structure": "a calculated one from the Materials Project"}, "ground_state": {"method": "r²SCAN", "program": "our DFT code", "energy_above_hull_meV_per_atom": 0, "magnetic_order": "none"}, "notes_on_the_results": {"notes": ["The defect seems to be neutral at every Fermi level, with no level found in the gap. No positive state was found to be stable in the gap. No negative state was found to be stable in the gap.", "Counting from the valence-band top, the study from r²SCAN's energies, in HSE06's gap of 2.3 eV, has (+1/0) not settled.", "At a charge of 0, with one unpaired electron, it has 8 O at 2.44 to 2.51 Å, where Ca had 8 O at 2.42 to 2.46 Å.", "At a charge of 0, DD-RSH-CAM leaves a force of 0.8 eV/Å, net of any in the perfect cell, on an atom, so that state might gain up to some tenths of an eV by relaxing.", "Where La has a partly filled d or f shell, its levels are less sure, since its structures and spins come from semilocal functionals, and a hybrid too can misplace such a shell. At a charge of 0 the host's own atoms have taken moments in the hybrid, which the runs without spin lack. That can make it far too stable, so these levels and energies can't be trusted. At a charge of −1 the extra electrons spread widely from each of the search's usual starting structures that settled in PBEsol, whose conduction band lies too low. So four distorted starting structures were relaxed again at a k-point where that band lies 0.21 eV higher. None gave a settled structure with those electrons localised in the gap. A DX centre isn't ruled out.", "The remaining notes are on the crystal's structure and ground state.", "Learned potentials relaxed some other structures of this formula and put them higher, and DFT didn't calculate them, so one may still be lower."]}, "run_times": {"this_property": ["Our DFT code, r²SCAN DFPT permittivity and Born charges with their ground state (14 atoms, 144 k-points, further k-points of its own for the field's response): 11 s on 16 vCPUs (AMD EPYC).", "Our DFT code, RPA@r²SCAN dielectric matrix at one q-point with its ground state (14 atoms, 4 k-points, 638 empty bands, 150 eV screening cutoff): 12 s on 16 vCPUs (AMD EPYC).", "Our DFT code, DD-RSH-CAM single point (14 atoms, 5×5×5 k-mesh): 90 s on 16 vCPUs (AMD EPYC).", "Our DFT code, DD-RSH-CAM's screened stand-in single point with band energies (14 atoms, 5×5×5 k-mesh, bands at 2 k-points): 1.9 min on 16 vCPUs (AMD EPYC).", "Our DFT code, r²SCAN single point (14 atoms, 4×4×4 k-mesh): 4 s on 4 vCPUs (AMD EPYC 9R45).", "Our DFT code, HSE06 single point with band energies (14 atoms, 5×5×5 k-mesh, bands at 2 k-points): 71 s on 16 vCPUs (AMD EPYC).", "Our DFT code, r²SCAN single point with band energies (14 atoms, 5×5×5 k-mesh, bands at 4 k-points): 27 s on 4 vCPUs (AMD EPYC 7571).", "Our DFT code, r²SCAN DFPT Γ-point phonons, permittivity and Born charges with their ground state (14 atoms, 144 k-points, further k-points of its own for the field's response): 92 s on 16 vCPUs (AMD EPYC).", "pydefect, finite-size charge corrections, 10 runs: 2 to 3 s each on 4 vCPUs (AMD EPYC), summing to 23 s.", "Its runs, timed or not, include those on the perfect crystal, and the semilocal search for the defect's structures."]}}